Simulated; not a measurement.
{"formula": "BaSrCaWO6", "space_group": "Cm", "property": "refractive index and optical absorption", "method": {"name": "r²SCAN by independent particles, moved to HSE06's gap, without excitons, local fields, phonons or spin–orbit coupling", "program": "dft", "known_error": "In our tests on 54 crystals with direct gaps over 1.2 eV, it missed the refractive index measured below the gap by 3% on average, while Abbe numbers were about a quarter too high, and absorption near the edge was often only half the measured."}, "notes": ["If p, d or f levels of W form a band edge, spin–orbit coupling mixes them, which can brighten a weak or forbidden transition, though not one that parity forbids, and can shrink the spread between polarisations.", "The onsets share the error of HSE06's gap. In our tests on 35 oxides of early transition metals to which it gave over 4 eV, HSE06's gap was always wider than the measured one, mostly an edge of absorption, by 1.0 eV on average.", "Coordinates of k are in the reciprocal axes of the conventional cell.", "The remaining notes are on the crystal's structure and ground state.", "In a wide-gap oxide of Ti, V, Nb, Ta, Mo or W, the gap in r²SCAN is typically 0 to 15% below the measured edge of absorption, by our tests."], "values": {"refractive_index_at_long_wavelengths": 2.03, "electronic_permittivity": 4.11, "refractive_index_at_589_nm": 2.08, "birefringence_at_long_wavelengths": 0.009, "birefringence_at_589_nm": 0.009, "abbe_number": 28, "onset_of_direct_absorption_at_1_per_μm_eV": 4.81, "onset_above_band_gap_eV": 0.31, "onset_of_direct_absorption_at_10_per_μm_eV": 4.97, "direct_absorption_at_589_nm_per_μm": 0, "efficiency_of_an_ideal_solar_cell_0.5_μm_thick_by_direct_absorption_percent": 0.0}, "structure": {"cell": {"a": 10.121, "b": 5.87, "c": 5.92, "beta": 125.15}, "sites": [["Ba", "2a", 0, 0, 0], ["Sr", "2a", 0.4975, 0, 0.4826], ["Ca", "2a", 0.2501, 0, 0.747], ["W", "2a", 0.7487, 0, 0.2472], ["O", "2a", 0.5236, 0, 0.9388], ["O", "2a", 0.976, 0, 0.5315], ["O", "4b", 0.2093, 0.2769, 0.4419], ["O", "4b", 0.2861, 0.2605, 0.0681]], "relaxed_in": "r²SCAN", "starting_structure": "a calculated one from the Materials Project"}, "ground_state": {"method": "r²SCAN", "program": "dft", "energy_above_hull_meV_per_atom": 14, "magnetic_order": "none"}, "notes_on_the_results": {"notes": ["Every transition is moved up by 1.02 eV, which makes the least direct gap 4.50 eV, as in HSE06. That is also its band gap.", "The transition across r²SCAN's least direct gap, at the zone-boundary point k = (1, 0, 0), is weak: its Kane energy 2|p|²/m is 0.01 eV, as a mean over polarisations. The first transition at that point whose mean Kane energy is 1 eV or more lies 0.51 eV higher.", "Direct absorption that is under 1 per μm, but can still matter in a thick piece, begins at the least direct gap of 4.50 eV.", "Some polarisation reaches 1 per μm at 4.74 eV, and at 4.89 eV all of them do, a spread of 0.15 eV. The first polarisation lies at 58° from a and the last at 15° from c, 83° apart.", "Up to 11 eV, the mean ε₂, smoothed, has peaks of 7.4 at 5.9 eV and 5.3 at 9.4 eV."]}, "run_times": {"this_property": ["HSE06 single point with band energies (10 atoms, 48 k-points, bands at 4 k-points): 18 s on 16 vCPUs (AMD EPYC).", "r²SCAN single point with independent-particle optics, 2 runs (10 atoms, 5×5×5 k-mesh): 26 s (1 k-point for the optics, 37 empty bands) and 6.0 min (52 empty bands) on 4 vCPUs (AMD EPYC).", "Together these used 31 vCPU-minutes."]}}